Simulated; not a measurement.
{"material": "NbSn₂ on GaN(000-1)", "family": "contacts to nitride semiconductors", "design": {"semiconductor": "GaN", "face": "(000-1)", "contact": "NbSn2"}, "name": "NbSn₂ on GaN(000-1)", "semiconductor": "GaN", "semiconductor_face": "(000-1)", "contact": "NbSn2", "contact_structure": "relaxed from COD 1528219", "contact_space_group": "Fddd", "spin": "none, so any magnetic order is left out", "terminating_element": null, "segregated_element": null, "method": "Periodic cells of alternating semiconductor and contact, each with two interfaces and its own orientation of the contact, which takes the strain. The learned potential PET-MAD chose each cell's endings and arrangement. Our DFT code then relaxed all but the semiconductor's middle in r²SCAN (PAW, 480 eV). A barrier joins r²SCAN's Fermi level to the bulk's HSE06 band edges through the electrostatic potential in that middle, with spin–orbit coupling in the valence edge. It is the named face's, and the interface energy is the mean of that face's and the opposite one's. The interface energy is against the bulk semiconductor and the strained contact, whose strain energy is the learned potential's, at the chemical potentials given, which are in the middle of any range that is left free, and against the pure element for any added atoms. That with no reservoir has each cell at the potentials that favour it least, of those that the two crystals allow. A relaxation has settled once its forces are under 0.12 eV/Å and the next step promises under 0.03 eV, or once they are under 0.35 eV/Å and two steps have gained under 0.03 eV.", "check_against_measurements": {"summary": "This method failed its comparison with measurements on such contacts. Against published electron barriers of 13 contacts on GaN and AlN, it was 1.16 eV off (root mean square), though studies of n-type and p-type layers differ by more than that among themselves. Within one study, the difference between two contacts was 1.00 eV off, which is worse than the 0.42 eV of predicting none. AlGaN₂, BN, most compounds and interface energies are unchecked. That comparison came before the search was made to favour stoichiometric faces, and a rerun of most of its cases was still worse than predicting none. The calculated gaps of GaN and AlN are 3.15 and 5.61 eV, against a measured 3.43 (Liu et al., MRS Proceedings) and 6.02 (Physical Review B 82, 075208, 2010). So these values are this method's, and aren't known to be a real contact's.", "properties": {}}, "notes": ["with one cell, the barrier is that of the arrangement found, and another search could give a different one", "on this polar face the barrier is rough, as the potential's slope in the semiconductor's middle is followed in a straight line to the face", "every interface is clean and at 0 K; the search lets the outer 3 to 4 Å of each crystal mix, which for a reactive metal can take up most or all of the contact, as that may be only 11 Å thick", "the search is short and can miss the lowest arrangement, and the barriers have no image lowering or band bending", "the k-mesh is shifted to leave out the zone's centre, so states at a band's very edge aren't sampled; a negative barrier means that the Fermi level lies in the band, and its size is rough", "VASP supplied the band edges' small steps from the k-mesh to the true extrema, and the spin–orbit shift", "in choosing the cells, any more or less N than a stoichiometric face has was priced at whichever end of the semiconductor's range of chemical potentials favours it least", "the search could add or remove outer atoms, so the element that meets the contact needn't be the one that usually ends this face"], "electron_barrier_eV": 2.19, "hole_barrier_eV": 0.96, "hse06_band_gap_eV": 3.15, "interface_energy_J_per_m2": 1.38, "interface_energy_with_no_reservoir_J_per_m2": 1.47, "values_are": "means over the cells", "cells_without_a_result": 0, "barrier_standard_error_eV": 0.27, "barrier_standard_error_is": "from the 0.27 eV by which such a contact's cells usually scatter", "chemical_potentials_against_the_elements_eV": {"Ga": -0.65, "N": -0.65, "Nb": -0.3, "Sn": -0.15}, "cells": [{"contact_face": "(001)", "contact_strains_percent": [-3.1, -3.2], "area_angstrom2": 26.4, "formula": "Ga27N27Nb8Sn18", "electron_barrier_eV": 2.19, "hole_barrier_eV": 0.96, "interface_energy_J_per_m2": 1.38, "rough_electron_barrier_at_the_opposite_face_eV": -0.17, "k_mesh": [6, 6, 1], "largest_force_eV_per_angstrom": 0.045, "relaxation_settled": true, "thickest_mixed_layer_angstrom": 0.0, "contact_atoms": 26, "contact_atoms_over_3.6_angstrom_from_the_semiconductors": 21, "structure_from_the_learned_potential": {"lattice_angstrom": [[4.783, 2.761, 0.0], [-4.783, 2.761, 0.0], [-1.606, 0.918, 45.728]], "species": ["Nb", "Nb", "Sn", "Sn", "Sn", "Ga", "Ga", "Ga", "N", "N", "N", "Ga", "Ga", "Ga", "N", "N", "N", "Ga", "Ga", "Ga", "N", "N", "N", "Ga", "Ga", "Ga", "N", "N", "N", "Ga", "Ga", "Ga", "N", "N", "N", "Ga", "Ga", "Ga", "N", "N", "N", "Ga", "Ga", "Ga", "N", "N", "N", "Ga", "Ga", "Ga", "N", "N", "N", "Ga", "Ga", "Ga", "N", "N", "N", "Sn", "Sn", "Sn", "Nb", "Nb", "Sn", "Sn", "Sn", "Sn", "Nb", "Nb", "Sn", "Sn", "Sn", "Sn", "Nb", "Nb", "Sn", "Sn", "Sn", "Sn"], "cartesian_positions_angstrom": [[-0.79, 4.147, -15.884], [-3.183, 2.767, -15.842], [1.604, 2.769, -15.297], [-1.549, 2.694, -13.446], [-0.034, 0.084, -13.448], [-1.596, 2.766, -10.8], [0.006, 5.51, -10.802], [1.597, 2.758, -10.362], [-1.575, 0.927, -10.075], [-3.189, 3.659, -10.066], [-0.016, 3.685, -10.067], [-1.569, 0.931, -8.073], [-3.189, 3.65, -8.068], [-0.024, 3.691, -8.068], [1.596, 2.758, -7.514], [-0.001, -0.004, -7.461], [-1.595, 2.757, -7.461], [-1.594, 2.76, -5.485], [0.0, -0.001, -5.485], [1.596, 2.761, -5.51], [-3.188, 3.685, -4.889], [3.185, 3.678, -4.888], [0.004, 3.678, -4.889], [-3.188, 3.682, -2.917], [3.188, 3.682, -2.917], [0.0, 3.682, -2.917], [-1.594, 2.761, -2.277], [0.0, 0.0, -2.277], [1.594, 2.761, -2.277], [-1.594, 2.761, -0.32], [0.0, 0.0, -0.32], [1.594, 2.761, -0.32], [-3.188, 3.682, 0.32], [3.188, 3.682, 0.32], [0.0, 3.682, 0.32], [-3.188, 3.682, 2.277], [3.188, 3.682, 2.277], [0.0, 3.682, 2.277], [-1.594, 2.761, 2.917], [0.0, 0.0, 2.917], [1.594, 2.761, 2.917], [-1.592, 2.765, 4.871], [0.001, 0.002, 4.872], [1.595, 2.764, 4.871], [-3.188, 3.684, 5.505], [3.188, 3.685, 5.505], [0.001, 3.684, 5.508], [1.596, 0.925, 7.462], [-1.595, 0.925, 7.462], [0.001, 3.684, 7.469], [-0.0, 0.01, 8.088], [1.6, 2.761, 8.097], [-1.6, 2.761, 8.096], [0.001, 5.464, 10.043], [-1.538, 2.801, 10.058], [1.54, 2.801, 10.06], [-0.0, 3.69, 10.693], [-3.18, 3.687, 10.664], [3.182, 3.685, 10.665], [1.439, 0.928, 12.754], [-1.437, 0.937, 12.756], [-0.002, 3.686, 14.505], [-2.392, 2.308, 15.071], [2.391, 2.308, 15.106], [-0.001, 0.926, 16.127], [1.61, 3.68, 17.587], [-1.616, 3.695, 17.589], [0.001, 0.925, 19.137], [-0.003, 3.687, 19.988], [-2.394, 2.304, 20.071], [2.389, 2.304, 20.91], [0.792, 5.063, 22.476], [-0.799, 2.31, 22.479], [2.387, 2.305, 24.055], [-0.003, 0.926, 24.885], [-0.004, 3.687, 24.968], [-2.395, 2.306, 25.831], [3.966, 2.321, 27.366], [0.805, 2.291, 27.368], [-2.395, 2.307, 28.866]]}, "structure_relaxed_in_r2scan": {"lattice_angstrom": [[4.783, 2.761, 0.0], [-4.783, 2.761, 0.0], [-1.626, 0.903, 45.705]], "species": ["Nb", "Nb", "Sn", "Sn", "Sn", "Ga", "Ga", "Ga", "N", "N", "N", "Ga", "Ga", "Ga", "N", "N", "N", "Ga", "Ga", "Ga", "N", "N", "N", "Ga", "Ga", "Ga", "N", "N", "N", "Ga", "Ga", "Ga", "N", "N", "N", "Ga", "Ga", "Ga", "N", "N", "N", "Ga", "Ga", "Ga", "N", "N", "N", "Ga", "Ga", "Ga", "N", "N", "N", "Ga", "Ga", "Ga", "N", "N", "N", "Sn", "Sn", "Sn", "Nb", "Nb", "Sn", "Sn", "Sn", "Sn", "Nb", "Nb", "Sn", "Sn", "Sn", "Sn", "Nb", "Nb", "Sn", "Sn", "Sn", "Sn"], "cartesian_positions_angstrom": [[-0.765, 4.164, -15.87], [-3.157, 2.783, -15.828], [1.627, 2.783, -15.14], [-1.5, 2.676, -13.444], [-0.036, 0.127, -13.444], [-1.606, 2.782, -10.824], [0.014, 5.505, -10.824], [1.595, 2.763, -10.429], [-1.574, 0.932, -10.084], [-3.195, 3.669, -10.053], [-0.016, 3.683, -10.055], [-1.574, 0.932, -8.104], [-3.191, 3.66, -8.087], [-0.021, 3.69, -8.088], [1.596, 2.763, -7.491], [-0.004, -0.001, -7.458], [-1.596, 2.758, -7.458], [-1.595, 2.76, -5.497], [-0.002, -0.0, -5.497], [1.595, 2.762, -5.515], [-3.189, 3.684, -4.883], [3.185, 3.68, -4.881], [0.002, 3.68, -4.882], [-3.188, 3.682, -2.917], [3.188, 3.682, -2.917], [0.0, 3.682, -2.917], [-1.594, 2.761, -2.277], [0.0, 0.0, -2.277], [1.594, 2.761, -2.277], [-1.594, 2.761, -0.32], [0.0, 0.0, -0.32], [1.594, 2.761, -0.32], [-3.188, 3.682, 0.32], [3.188, 3.682, 0.32], [0.0, 3.682, 0.32], [-3.188, 3.682, 2.277], [3.188, 3.682, 2.277], [0.0, 3.682, 2.277], [-1.594, 2.761, 2.917], [0.0, 0.0, 2.917], [1.594, 2.761, 2.917], [-1.594, 2.762, 4.88], [-0.001, 0.001, 4.881], [1.593, 2.762, 4.88], [-3.188, 3.682, 5.5], [3.187, 3.682, 5.5], [-0.0, 3.683, 5.504], [1.596, 0.922, 7.466], [-1.597, 0.922, 7.466], [-0.001, 3.681, 7.471], [-0.001, 0.008, 8.083], [1.597, 2.758, 8.087], [-1.598, 2.759, 8.088], [-0.002, 5.466, 10.048], [-1.543, 2.794, 10.061], [1.54, 2.794, 10.061], [-0.002, 3.687, 10.696], [-3.174, 3.682, 10.655], [3.172, 3.681, 10.654], [1.407, 0.911, 12.759], [-1.408, 0.93, 12.758], [-0.001, 3.688, 14.284], [-2.39, 2.304, 15.049], [2.388, 2.305, 15.127], [-0.001, 0.922, 16.062], [1.588, 3.684, 17.562], [-1.59, 3.686, 17.562], [-0.002, 0.924, 19.112], [-0.002, 3.685, 19.982], [-2.393, 2.304, 20.063], [2.39, 2.304, 20.854], [0.798, 5.076, 22.472], [-0.801, 2.295, 22.472], [2.389, 2.306, 24.076], [-0.002, 0.925, 24.861], [-0.002, 3.686, 24.981], [-2.393, 2.305, 25.857], [3.973, 2.312, 27.385], [0.805, 2.299, 27.386], [-2.391, 2.306, 28.879]]}}], "notes_on_the_results": {"notes": ["the search could add or remove atoms at the chemical potentials given, as if from a reservoir, and the interface energy includes what that gained; had the two crystals been their only source, with pure elements left over, the same cells would give 1.47 J/m², or less if those elements reacted in turn"]}, "run_times": ["structure search with the learned potential PET-MAD (80 atoms): 383 s on 16 vCPUs (AMD EPYC).", "r²SCAN relaxation in our DFT code (80 atoms): 258 s on 16 vCPUs (Intel Xeon).", "r²SCAN single point in our DFT code (80 atoms): 459 s on 16 vCPUs (Intel Xeon)."]}